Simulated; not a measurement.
{"film": "amorphous In–Ga–Zn oxide (In:Ga:Zn = 4:2:3)", "defect": "one added H", "method": "Plane-wave PAW DFT in VASP 6.6.1, with the potentials In_d, Ga_d_GW, Zn, O and H, at 450 eV, in a periodic amorphous cell of about 72 metal atoms, made self-consistent at the one k-point (¼, ¼, ¼). Each run begins with a rough one in PBEsol, which in a charged cell gives a BRMIX warning, as it starts from neutral atoms. Every run is a single point at a structure that r²SCAN relaxed in our DFT code, in a cell that a learned potential had quenched. A defect's structure is a minimum from a search about one site. It needn't be the lowest there, nor its charge the stable one. The cell has one defect for about 100 O, and a uniform background cancels any charge. Its O are matched to the perfect film's by the least movement, which also names any vacant site, and a distance from the defect is from the nearest of that site and its H. The O K edge is the absorption of X-rays by one O's 1s electron, in the dipole approximation, as the mean of three polarisations. The cell is made self-consistent, without spin, with a whole 1s electron or half of one taken from that O and from the cell, in the meta-GGA r²SCAN or LAK. With that density held, the empty levels are found at four special k-points. A line's energy is its level, plus the cost in total energy of the whole hole in the same functional, plus one constant for each method, which puts crystalline ZnO's highest peak at 537.6 eV, the median of seven published spectra, which span 1.1 eV. Lines are Gaussians, 1 eV wide at half height, and there are no vibrations or excitations of a second electron. Everything is for 528 to 548 eV. The edge is where the cross-section first reaches 0.25 Mb, the mean energy is weighted by it, and a peak is a maximum that stands out by 3% of the highest. An initial-state shift is the depth of r²SCAN's 1s level with no hole, less the mean in the perfect cell. For that, the levels of the half of the atoms that lie furthest from the defect are aligned with the perfect cell's. The O is the hydroxyl's, or at a vacancy the one within 4 Å whose level the vacancy changes most, up or down. It's compared with the O at the same site of the perfect film. A film's spectrum would be the mean over all its O. The initial-state shifts aren't corrected for the charged defect's periodic images or background. In, Ga and Zn count as bonded to O within 2.65, 2.35 and 2.5 Å, and to H within 2.45, 2.2 and 2.25, and H to O within 1.3. Sites with no such form, which can be most of them, give no value. Two sites that lead to one form count once, and a quantity is over those that have it in all its methods.", "film's_making": "The film is modelled by 6 cubic, periodic and stoichiometric cells of 168 atoms, with no surface and no hydrogen of their own. A learned potential cooled each from a melt, at 10 K/ps from 1,900 to 700 K, at no pressure. 2 more of this film's cells were dropped for beginning to crystallise. r²SCAN relaxed the cells to zero pressure, though a cube keeps a shear stress of about 1 GPa, and aged them: it put a vacancy (neutral, and +2) or a proton at each O, or a hydride beside each metal atom, relaxed, undid that and relaxed again, and kept any form that was over 0.04 eV lower with no O–O or metal–metal bond. A wider search can still find lower ones. A sputtered or ALD film isn't made so, and its structure may differ.", "known_errors": "At three sites in r²SCAN with a whole hole, a 3×3×3 mesh in place of the four k-points changed the cross-section by 1% on average, and moved the edge and peaks by at most 0.1 eV, though a faint peak can come or go. No larger cell was tried, and no second code has repeated a spectrum.", "lab_check": "Six measured peaks of crystalline β-Ga₂O₃, In₂O₃ and Mg(OH)₂ were compared with our nearest ones. On the scale that we had fixed beforehand, from the highest peaks of ZnO and MgO, r²SCAN's with a whole hole were 1.0 eV off on average, or 30% of the peaks' spacing, which misses our bar of 15%. That matched different peaks of MgO, so after seeing the spectra we set the scale here on ZnO alone. On it the miss is 0.5 eV (15%) with a whole hole in either functional, which is no fresh test. Half a hole does as well on the oxides, but gives no separate first peak in the hydroxide. The heights weren't checked, and we found no measured spectrum of a film like these or of a defect.", "summary_of": "O K edges", "density_g/cm³": 6.04, "cells": 6, "the change from the perfect film in the edge of a hydroxyl's O at charge +1, in eV": {"values": 24, "how_many_of_those_are_of_a_form_that": {"lies over another that a wider search found at its site": 3, "leaves a lasting rearrangement of the film": 5, "relaxes to another structure in HSE06": 2}, "mean": {"r²SCAN, whole hole": 1.81, "r²SCAN, half a hole": 1.97, "LAK, whole hole": 1.89}, "standard_deviation": {"r²SCAN, whole hole": 0.39, "r²SCAN, half a hole": 0.43, "LAK, whole hole": 0.39}, "least": {"r²SCAN, whole hole": 0.93, "r²SCAN, half a hole": 1.03, "LAK, whole hole": 1.04}, "most": {"r²SCAN, whole hole": 2.51, "r²SCAN, half a hole": 2.58, "LAK, whole hole": 2.6}, "mean_by_the_atom's_neighbours,_or_for_a_hydroxyl's_H_by_its_O's": {"In2Zn (6 values)": {"r²SCAN, whole hole": 1.81, "r²SCAN, half a hole": 1.88, "LAK, whole hole": 1.93}, "In3 (4 values)": {"r²SCAN, whole hole": 2.09, "r²SCAN, half a hole": 2.26, "LAK, whole hole": 2.13}, "InZn2 (6 values)": {"r²SCAN, whole hole": 1.98, "r²SCAN, half a hole": 2.26, "LAK, whole hole": 2.03}}}, "the change from the perfect film in the mean energy of a hydroxyl's O at charge +1, in eV": {"values": 24, "how_many_of_those_are_of_a_form_that": {"lies over another that a wider search found at its site": 3, "leaves a lasting rearrangement of the film": 5, "relaxes to another structure in HSE06": 2}, "mean": {"r²SCAN, whole hole": 0.93, "r²SCAN, half a hole": 1.38, "LAK, whole hole": 0.96}, "standard_deviation": {"r²SCAN, whole hole": 0.22, "r²SCAN, half a hole": 0.22, "LAK, whole hole": 0.23}, "least": {"r²SCAN, whole hole": 0.45, "r²SCAN, half a hole": 0.97, "LAK, whole hole": 0.46}, "most": {"r²SCAN, whole hole": 1.41, "r²SCAN, half a hole": 1.9, "LAK, whole hole": 1.47}, "mean_by_the_atom's_neighbours,_or_for_a_hydroxyl's_H_by_its_O's": {"In2Zn (6 values)": {"r²SCAN, whole hole": 0.99, "r²SCAN, half a hole": 1.42, "LAK, whole hole": 1.02}, "In3 (4 values)": {"r²SCAN, whole hole": 0.91, "r²SCAN, half a hole": 1.41, "LAK, whole hole": 0.92}, "InZn2 (6 values)": {"r²SCAN, whole hole": 0.88, "r²SCAN, half a hole": 1.36, "LAK, whole hole": 0.9}}}, "the edge of a hydroxyl's O at charge +1, in eV": {"values": 24, "how_many_of_those_are_of_a_form_that": {"lies over another that a wider search found at its site": 3, "leaves a lasting rearrangement of the film": 5, "relaxes to another structure in HSE06": 2}, "mean": {"r²SCAN, whole hole": 533.34, "r²SCAN, half a hole": 533.38, "LAK, whole hole": 533.38}, "standard_deviation": {"r²SCAN, whole hole": 0.31, "r²SCAN, half a hole": 0.4, "LAK, whole hole": 0.3}, "most": {"r²SCAN, whole hole": 533.95, "r²SCAN, half a hole": 534.17, "LAK, whole hole": 533.95}, "mean_by_the_atom's_neighbours,_or_for_a_hydroxyl's_H_by_its_O's": {"In2Zn (6 values)": {"r²SCAN, whole hole": 533.28, "r²SCAN, half a hole": 533.2, "LAK, whole hole": 533.34}, "In3 (4 values)": {"r²SCAN, whole hole": 533.28, "r²SCAN, half a hole": 533.27, "LAK, whole hole": 533.32}, "InZn2 (6 values)": {"r²SCAN, whole hole": 533.36, "r²SCAN, half a hole": 533.5, "LAK, whole hole": 533.36}}}, "the mean energy of a hydroxyl's O at charge +1, in eV": {"values": 24, "how_many_of_those_are_of_a_form_that": {"lies over another that a wider search found at its site": 3, "leaves a lasting rearrangement of the film": 5, "relaxes to another structure in HSE06": 2}, "mean": {"r²SCAN, whole hole": 539.35, "r²SCAN, half a hole": 540.0, "LAK, whole hole": 539.34}, "standard_deviation": {"r²SCAN, whole hole": 0.2, "r²SCAN, half a hole": 0.21, "LAK, whole hole": 0.21}, "least": {"r²SCAN, whole hole": 538.97, "r²SCAN, half a hole": 539.55, "LAK, whole hole": 538.92}, "most": {"r²SCAN, whole hole": 539.71, "r²SCAN, half a hole": 540.37, "LAK, whole hole": 539.74}, "mean_by_the_atom's_neighbours,_or_for_a_hydroxyl's_H_by_its_O's": {"In2Zn (6 values)": {"r²SCAN, whole hole": 539.47, "r²SCAN, half a hole": 540.08, "LAK, whole hole": 539.46}, "In3 (4 values)": {"r²SCAN, whole hole": 539.19, "r²SCAN, half a hole": 539.79, "LAK, whole hole": 539.19}, "InZn2 (6 values)": {"r²SCAN, whole hole": 539.29, "r²SCAN, half a hole": 539.95, "LAK, whole hole": 539.26}}}}